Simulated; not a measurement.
{"material": "amorphous Ge₀.₆Hf₀.₄O₂ on GaN", "family": "amorphous insulators on GaN and silicon carbide", "design": {"channel": "GaN", "host": "Ge", "guest": "Hf", "share": 0.4, "nitrogen": 0}, "what": "one periodic stack of amorphous Ge₀.₆Hf₀.₄O₂ and GaN(0001), with two interfaces", "formula": "Ga120Hf15Ge23H18N120O85", "method": "Quenched from the melt with the learned potential PET-MAD, and partly relaxed in r²SCAN with the channel's inner planes held. The barriers use this stack's line-up, HSE06 edges for the channel, and dielectric-dependent PBE0 edges for the vibrating glass. The channel is two mirrored halves, whose backs are capped with hydrogen and face each other across a gap.", "check_against_measurements": {"summary": "Barriers for holes were compared with 18 photoemission values from three groups, mostly of simple oxides on GaN. A change of insulator within one group's values was 0.63 eV off, against 1.03 eV for predicting no change, but among the metal oxides alone it was hardly better than predicting no change. Barriers for electrons failed the same check (1.6 eV off, no better than no change), and oxynitrides, the interface's own dipole and the other properties are unchecked.", "properties": {"barrier for holes": {"bar": "missed, with an error in a change of 0.63 eV, where 0.5 was allowed and predicting no change gives 1.03", "least_change_taken_as_resolved": "0.65 eV"}}, "failed": {"barrier for electrons": "an error in a change of 1.63 eV, against a bar of 0.50 and 1.60 for predicting no change"}}, "known_limit": "Against 12 measured cases on GaN and SiC, ten of this method's conduction edges were within about 0.8 eV, as often high as low. MgO's was about 3 eV too low, and that of an oxide of Al and Ti 1.5 eV too high. So a change in the barrier for electrons between insulators was no better than predicting none.", "caveats": ["By our own rule, a cell is partly crystallised if its cations' strongest Bragg peak is over half a perfect crystal's. Glassy ones have 0.15 to 0.4 of it, and some lie between.", "The hybrid's gaps of these glasses can miss those of real films by about 2 eV either way. Silica's is 9.9 eV against a measured 8.9 (Afanas'ev and Stesmans, 2000), and MgO's barriers on GaN are 2.3 eV for holes and 0.1 for electrons, against a measured 1.2 and 2.8 (Supardan and colleagues, 2019)."], "quench_ps": 13.8, "partly_crystallised": false, "strongest_bragg_peak_of_the_cations": 0.225, "barriers_ev": {"electrons": 1.013, "holes": 1.696}, "r2scan_gap_at_one_k_point_ev": 2.404, "largest_force_left_ev_angstrom": 0.048, "structure_from_learned_potential": {"lattice_angstrom": [[9.567, 5.524, 0.0], [-9.567, 5.524, 0.0], [0.0, 0.0, 46.359]], "sites_fractional": [["Ga", 0.0015, 0.5001, 0.6051], ["Ga", 0.166, 0.8376, 0.6056], ["Ga", 0.9927, 0.9938, 0.6041], ["Ga", 0.166, 0.3327, 0.6054], ["Ga", 0.3336, 0.6711, 0.6047], ["Ga", 0.3306, 0.1663, 0.6041], ["Ga", 0.4975, 0.5013, 0.6036], ["Ga", 0.6644, 0.8361, 0.6051], ["Ga", 0.5005, 0.0057, 0.6047], ["Ga", 0.6661, 0.3306, 0.6068], ["Ga", 0.8284, 0.6645, 0.6043], ["Ga", 0.8325, 0.1647, 0.6055], ["N", 0.1654, 0.6705, 0.5915], ["N", 0.3313, 0.0022, 0.5907], ["N", 0.1623, 0.1649, 0.5918], ["N", 0.3312, 0.4997, 0.5911], ["N", 0.4974, 0.8374, 0.5911], ["N", 0.5001, 0.3332, 0.5921], ["N", 0.6619, 0.6678, 0.5909], ["N", 0.8303, 0.9996, 0.5902], ["N", 0.6701, 0.1711, 0.591], ["N", 0.832, 0.497, 0.5922], ["N", 0.9961, 0.8289, 0.5909], ["N", 0.0004, 0.3312, 0.5916], ["Ga", 0.1664, 0.6675, 0.5495], ["Ga", 0.333, 0.9998, 0.549], ["Ga", 0.1657, 0.1665, 0.5493], ["Ga", 0.3328, 0.5, 0.5491], ["Ga", 0.4998, 0.8341, 0.5493], ["Ga", 0.5008, 0.333, 0.5494], ["Ga", 0.6662, 0.6675, 0.549], ["Ga", 0.8326, 0.0001, 0.549], ["Ga", 0.6676, 0.1677, 0.5493], ["Ga", 0.8331, 0.499, 0.5498], ["Ga", 0.9998, 0.8326, 0.5492], ["Ga", 0.9997, 0.3325, 0.5495], ["N", 0.0, 0.5, 0.5354], ["N", 0.1667, 0.8333, 0.5354], ["N", 0.0, 0.0, 0.5354], ["N", 0.1667, 0.3333, 0.5354], ["N", 0.3333, 0.6667, 0.5354], ["N", 0.3333, 0.1667, 0.5354], ["N", 0.5, 0.5, 0.5354], ["N", 0.6667, 0.8333, 0.5354], ["N", 0.5, 0.0, 0.5354], ["N", 0.6667, 0.3333, 0.5354], ["N", 0.8333, 0.6667, 0.5354], ["N", 0.8333, 0.1667, 0.5354], ["Ga", 0.0, 0.5, 0.4932], ["Ga", 0.1667, 0.8333, 0.4932], ["Ga", 0.0, 0.0, 0.4932], ["Ga", 0.1667, 0.3333, 0.4932], ["Ga", 0.3333, 0.6667, 0.4932], ["Ga", 0.3333, 0.1667, 0.4932], ["Ga", 0.5, 0.5, 0.4932], ["Ga", 0.6667, 0.8333, 0.4932], ["Ga", 0.5, 0.0, 0.4932], ["Ga", 0.6667, 0.3333, 0.4932], ["Ga", 0.8333, 0.6667, 0.4932], ["Ga", 0.8333, 0.1667, 0.4932], ["N", 0.1667, 0.6667, 0.4794], ["N", 0.3333, 1.0, 0.4794], ["N", 0.1667, 0.1667, 0.4794], ["N", 0.3333, 0.5, 0.4794], ["N", 0.5, 0.8333, 0.4794], ["N", 0.5, 0.3333, 0.4794], ["N", 0.6667, 0.6667, 0.4794], ["N", 0.8333, 1.0, 0.4794], ["N", 0.6667, 0.1667, 0.4794], ["N", 0.8333, 0.5, 0.4794], ["N", 0.0, 0.8333, 0.4794], ["N", 1.0, 0.3333, 0.4794], ["Ga", 0.1667, 0.6667, 0.4372], ["Ga", 0.3333, 1.0, 0.4372], ["Ga", 0.1667, 0.1667, 0.4372], ["Ga", 0.3333, 0.5, 0.4372], ["Ga", 0.5, 0.8333, 0.4372], ["Ga", 0.5, 0.3333, 0.4372], ["Ga", 0.6667, 0.6667, 0.4372], ["Ga", 0.8333, 1.0, 0.4372], ["Ga", 0.6667, 0.1667, 0.4372], ["Ga", 0.8333, 0.5, 0.4372], ["Ga", 0.0, 0.8333, 0.4372], ["Ga", 1.0, 0.3333, 0.4372], ["N", 0.0, 0.5, 0.4234], ["N", 0.1667, 0.8333, 0.4234], ["N", 0.0, 0.0, 0.4234], ["N", 0.1667, 0.3333, 0.4234], ["N", 0.3333, 0.6667, 0.4234], ["N", 0.3333, 0.1667, 0.4234], ["N", 0.5, 0.5, 0.4234], ["N", 0.6667, 0.8333, 0.4234], ["N", 0.5, 0.0, 0.4234], ["N", 0.6667, 0.3333, 0.4234], ["N", 0.8333, 0.6667, 0.4234], ["N", 0.8333, 0.1667, 0.4234], ["Ga", 0.0, 0.5, 0.3811], ["Ga", 0.1667, 0.8333, 0.3811], ["Ga", 0.0, 0.0, 0.3811], ["Ga", 0.1667, 0.3333, 0.3811], ["Ga", 0.3333, 0.6667, 0.3811], ["Ga", 0.3333, 0.1667, 0.3811], ["Ga", 0.5, 0.5, 0.3811], ["Ga", 0.6667, 0.8333, 0.3811], ["Ga", 0.5, 0.0, 0.3811], ["Ga", 0.6667, 0.3333, 0.3811], ["Ga", 0.8333, 0.6667, 0.3811], ["Ga", 0.8333, 0.1667, 0.3811], ["N", 0.1667, 0.6667, 0.3673], ["N", 0.3333, 1.0, 0.3673], ["N", 0.1667, 0.1667, 0.3673], ["N", 0.3333, 0.5, 0.3673], ["N", 0.5, 0.8333, 0.3673], ["N", 0.5, 0.3333, 0.3673], ["N", 0.6667, 0.6667, 0.3673], ["N", 0.8333, 1.0, 0.3673], ["N", 0.6667, 0.1667, 0.3673], ["N", 0.8333, 0.5, 0.3673], ["N", 0.0, 0.8333, 0.3673], ["N", 1.0, 0.3333, 0.3673], ["H", 0.3333, 1.0, 0.3453], ["H", 0.1667, 0.1667, 0.3453], ["H", 0.3333, 0.5, 0.3453], ["H", 0.5, 0.8333, 0.3453], ["H", 0.6667, 0.6667, 0.3453], ["H", 0.6667, 0.1667, 0.3453], ["H", 0.8333, 0.5, 0.3453], ["H", 0.0, 0.8333, 0.3453], ["H", 1.0, 0.3333, 0.3453], ["Ga", 0.0025, 0.5041, 0.9986], ["Ga", 0.1676, 0.8338, 0.0006], ["Ga", 0.9983, 0.9995, 0.0011], ["Ga", 0.1671, 0.3375, 0.0006], ["Ga", 0.3341, 0.6693, 0.0009], ["Ga", 0.3359, 0.1717, 0.0018], ["Ga", 0.5015, 0.506, 0.9994], ["Ga", 0.668, 0.8319, 0.9996], ["Ga", 0.5056, 0.0052, 0.0], ["Ga", 0.6665, 0.335, 0.0005], ["Ga", 0.8331, 0.666, 0.0006], ["Ga", 0.8348, 0.1655, 0.0003], ["N", 0.1686, 0.6691, 0.0143], ["N", 0.3375, 0.0036, 0.0138], ["N", 0.1676, 0.1695, 0.0139], ["N", 0.3354, 0.5037, 0.0142], ["N", 0.5034, 0.8384, 0.0136], ["N", 0.5011, 0.3389, 0.0138], ["N", 0.6672, 0.6683, 0.0146], ["N", 0.8325, 0.9976, 0.0146], ["N", 0.6684, 0.1701, 0.0138], ["N", 0.834, 0.4984, 0.0138], ["N", 0.0008, 0.8323, 0.0141], ["N", 0.9981, 0.3354, 0.0135], ["Ga", 0.1667, 0.6666, 0.056], ["Ga", 0.3342, 0.0002, 0.056], ["Ga", 0.1667, 0.1672, 0.0561], ["Ga", 0.3341, 0.5006, 0.056], ["Ga", 0.501, 0.8343, 0.0558], ["Ga", 0.5006, 0.3349, 0.056], ["Ga", 0.6667, 0.667, 0.056], ["Ga", 0.8328, 0.9992, 0.0561], ["Ga", 0.667, 0.1671, 0.0559], ["Ga", 0.8339, 0.4997, 0.0557], ["Ga", 1.0, 0.8328, 0.056], ["Ga", 0.9995, 0.334, 0.0556], ["N", 0.0, 0.5, 0.0698], ["N", 0.1667, 0.8333, 0.0698], ["N", 0.0, 0.0, 0.0698], ["N", 0.1667, 0.3333, 0.0698], ["N", 0.3333, 0.6667, 0.0698], ["N", 0.3333, 0.1667, 0.0698], ["N", 0.5, 0.5, 0.0698], ["N", 0.6667, 0.8333, 0.0698], ["N", 0.5, 0.0, 0.0698], ["N", 0.6667, 0.3333, 0.0698], ["N", 0.8333, 0.6667, 0.0698], ["N", 0.8333, 0.1667, 0.0698], ["Ga", 0.0, 0.5, 0.112], ["Ga", 0.1667, 0.8333, 0.112], ["Ga", 0.0, 0.0, 0.112], ["Ga", 0.1667, 0.3333, 0.112], ["Ga", 0.3333, 0.6667, 0.112], ["Ga", 0.3333, 0.1667, 0.112], ["Ga", 0.5, 0.5, 0.112], ["Ga", 0.6667, 0.8333, 0.112], ["Ga", 0.5, 0.0, 0.112], ["Ga", 0.6667, 0.3333, 0.112], ["Ga", 0.8333, 0.6667, 0.112], ["Ga", 0.8333, 0.1667, 0.112], ["N", 0.1667, 0.6667, 0.1259], ["N", 0.3333, 1.0, 0.1259], ["N", 0.1667, 0.1667, 0.1259], ["N", 0.3333, 0.5, 0.1259], ["N", 0.5, 0.8333, 0.1259], ["N", 0.5, 0.3333, 0.1259], ["N", 0.6667, 0.6667, 0.1259], ["N", 0.8333, 1.0, 0.1259], ["N", 0.6667, 0.1667, 0.1259], ["N", 0.8333, 0.5, 0.1259], ["N", 0.0, 0.8333, 0.1259], ["N", 1.0, 0.3333, 0.1259], ["Ga", 0.1667, 0.6667, 0.1681], ["Ga", 0.3333, 1.0, 0.1681], ["Ga", 0.1667, 0.1667, 0.1681], ["Ga", 0.3333, 0.5, 0.1681], ["Ga", 0.5, 0.8333, 0.1681], ["Ga", 0.5, 0.3333, 0.1681], ["Ga", 0.6667, 0.6667, 0.1681], ["Ga", 0.8333, 1.0, 0.1681], ["Ga", 0.6667, 0.1667, 0.1681], ["Ga", 0.8333, 0.5, 0.1681], ["Ga", 0.0, 0.8333, 0.1681], ["Ga", 1.0, 0.3333, 0.1681], ["N", 0.0, 0.5, 0.1819], ["N", 0.1667, 0.8333, 0.1819], ["N", 0.0, 0.0, 0.1819], ["N", 0.1667, 0.3333, 0.1819], ["N", 0.3333, 0.6667, 0.1819], ["N", 0.3333, 0.1667, 0.1819], ["N", 0.5, 0.5, 0.1819], ["N", 0.6667, 0.8333, 0.1819], ["N", 0.5, 0.0, 0.1819], ["N", 0.6667, 0.3333, 0.1819], ["N", 0.8333, 0.6667, 0.1819], ["N", 0.8333, 0.1667, 0.1819], ["Ga", 0.0, 0.5, 0.2241], ["Ga", 0.1667, 0.8333, 0.2241], ["Ga", 0.0, 0.0, 0.2241], ["Ga", 0.1667, 0.3333, 0.2241], ["Ga", 0.3333, 0.6667, 0.2241], ["Ga", 0.3333, 0.1667, 0.2241], ["Ga", 0.5, 0.5, 0.2241], ["Ga", 0.6667, 0.8333, 0.2241], ["Ga", 0.5, 0.0, 0.2241], ["Ga", 0.6667, 0.3333, 0.2241], ["Ga", 0.8333, 0.6667, 0.2241], ["Ga", 0.8333, 0.1667, 0.2241], ["N", 0.1667, 0.6667, 0.2379], ["N", 0.3333, 1.0, 0.2379], ["N", 0.1667, 0.1667, 0.2379], ["N", 0.3333, 0.5, 0.2379], ["N", 0.5, 0.8333, 0.2379], ["N", 0.5, 0.3333, 0.2379], ["N", 0.6667, 0.6667, 0.2379], ["N", 0.8333, 1.0, 0.2379], ["N", 0.6667, 0.1667, 0.2379], ["N", 0.8333, 0.5, 0.2379], ["N", 0.0, 0.8333, 0.2379], ["N", 1.0, 0.3333, 0.2379], ["H", 0.3333, 1.0, 0.2599], ["H", 0.1667, 0.1667, 0.2599], ["H", 0.3333, 0.5, 0.2599], ["H", 0.5, 0.8333, 0.2599], ["H", 0.6667, 0.6667, 0.2599], ["H", 0.6667, 0.1667, 0.2599], ["H", 0.8333, 0.5, 0.2599], ["H", 0.0, 0.8333, 0.2599], ["H", 1.0, 0.3333, 0.2599], ["O", 0.326, 0.1116, 0.8669], ["O", 0.7504, 0.8913, 0.8948], ["O", 0.9199, 0.8553, 0.7456], ["O", 0.1666, 0.8736, 0.6444], ["Hf", 0.1734, 0.1646, 0.874], ["O", 0.0519, 0.4296, 0.9121], ["Hf", 0.8218, 0.6551, 0.7249], ["Ge", 0.953, 0.9223, 0.6772], ["O", 0.8501, 0.5621, 0.8104], ["O", 0.499, 0.8179, 0.9185], ["O", 0.6213, 0.6298, 0.912], ["O", 0.3253, 0.6569, 0.6438], ["O", 0.5375, 0.2977, 0.9115], ["O", 0.3425, 0.7668, 0.775], ["Hf", 0.7318, 0.848, 0.7609], ["O", 0.1613, 0.3649, 0.9628], ["Ge", 0.2433, 0.0137, 0.6675], ["Hf", 0.9754, 0.5562, 0.773], ["O", 0.1996, 0.3609, 0.6475], ["O", 0.6275, 0.0196, 0.6876], ["O", 0.8024, 0.6336, 0.9626], ["O", 0.3707, 0.0282, 0.6908], ["O", 0.135, 0.5221, 0.7544], ["Ge", 0.669, 0.7202, 0.8784], ["Hf", 0.1632, 0.0113, 0.9404], ["O", 0.8754, 0.3328, 0.7663], ["O", 0.0293, 0.5652, 0.9613], ["Hf", 0.3321, 0.8299, 0.9327], ["Ge", 0.2857, 0.5885, 0.7778], ["O", 0.6691, 0.9934, 0.8472], ["O", 0.6619, 0.2035, 0.7199], ["O", 0.6647, 0.2855, 0.8051], ["O", 0.3057, 0.1772, 0.6451], ["Hf", 0.4672, 0.44, 0.7275], ["O", 0.6563, 0.5289, 0.6979], ["O", 0.8502, 0.5268, 0.9123], ["Hf", 0.0564, 0.0998, 0.813], ["O", 0.7735, 0.1277, 0.902], ["O", 0.1647, 0.5531, 0.695], ["Ge", 0.4982, 0.9088, 0.7873], ["Hf", 0.1979, 0.8913, 0.8732], ["O", 0.6443, 0.8108, 0.9592], ["O", 0.3779, 0.8906, 0.871], ["O", 0.1255, 0.0381, 0.6885], ["O", 0.1973, 0.8669, 0.961], ["O", 0.3586, 0.5441, 0.7444], ["O", 0.8121, 0.0697, 0.7458], ["O", 0.806, 0.1191, 0.9627], ["Ge", 0.0675, 0.5492, 0.8419], ["O", 0.2179, 0.1101, 0.7919], ["O", 0.961, 0.0963, 0.8569], ["O", 0.8963, 0.4102, 0.8494], ["O", 0.6572, 0.3477, 0.6494], ["Hf", 0.3418, 0.4869, 0.8468], ["O", 0.0726, 0.7113, 0.8498], ["Ge", 0.0117, 0.5559, 0.9242], ["O", 0.3507, 0.5292, 0.8046], ["Hf", 0.6916, 0.9885, 0.934], ["Hf", 0.9357, 0.7728, 0.8258], ["O", 0.0948, 0.9574, 0.8427], ["O", 0.4912, 0.4741, 0.6455], ["O", 0.0206, 0.4841, 0.6437], ["Hf", 0.6629, 0.2773, 0.7627], ["O", 0.0107, 0.9951, 0.9622], ["O", 0.9146, 0.7606, 0.6899], ["O", 0.1549, 0.2363, 0.9118], ["Ge", 0.749, 0.4063, 0.8326], ["O", 0.3321, 0.4461, 0.696], ["O", 0.5623, 0.0496, 0.7617], ["O", 0.1906, 0.2718, 0.8371], ["O", 0.8929, 0.9008, 0.8015], ["O", 0.1979, 0.5316, 0.8586], ["O", 0.4846, 0.2862, 0.7549], ["O", 0.8027, 0.7261, 0.8578], ["O", 0.0486, 0.297, 0.7222], ["O", 0.1529, 0.7259, 0.9091], ["O", 0.6419, 0.8412, 0.6439], ["O", 0.7806, 0.4847, 0.7509], ["Ge", 0.5212, 0.0127, 0.8507], ["O", 0.8173, 0.1503, 0.645], ["Ge", 0.648, 0.0309, 0.727], ["O", 0.3801, 0.3536, 0.8733], ["O", 0.6204, 0.8564, 0.7931], ["Ge", 0.4882, 0.1704, 0.9407], ["Ge", 0.0789, 0.8577, 0.7555], ["O", 0.5183, 0.6574, 0.8584], ["Ge", 0.3398, 0.339, 0.6663], ["O", 0.2714, 0.282, 0.7396], ["Ge", 0.7406, 0.9918, 0.6635], ["Ge", 0.2957, 0.1635, 0.7586], ["Ge", 0.8011, 0.0453, 0.8729], ["Ge", 0.1778, 0.5209, 0.6588], ["O", 0.8347, 0.9685, 0.6917], ["O", 0.3564, 0.02, 0.9191], ["O", 0.589, 0.1847, 0.8624], ["Hf", 0.6852, 0.5072, 0.9341], ["O", 0.1046, 0.553, 0.8049], ["O", 0.0239, 0.6927, 0.7379], ["O", 0.6519, 0.6452, 0.7462], ["O", 0.026, 0.2079, 0.7839], ["O", 0.5068, 0.5229, 0.9593], ["O", 0.9427, 0.963, 0.6416], ["O", 0.3553, 0.6956, 0.9614], ["Ge", 0.954, 0.2377, 0.7541], ["Ge", 0.1798, 0.3952, 0.9267], ["O", 0.3435, 0.1695, 0.9604], ["O", 0.0569, 0.7751, 0.7889], ["Ge", 0.6574, 0.5027, 0.6605], ["O", 0.2366, 0.9946, 0.7436], ["O", 0.5083, 0.0683, 0.641], ["Hf", 0.5578, 0.1635, 0.6775], ["O", 0.6293, 0.4265, 0.8541], ["O", 0.632, 0.3206, 0.96], ["O", 0.3415, 0.5384, 0.9163], ["O", 0.4503, 0.9782, 0.8158], ["O", 0.5951, 0.8549, 0.7337], ["Ge", 0.2014, 0.465, 0.7217], ["O", 0.1028, 0.9699, 0.8997], ["Ge", 0.4871, 0.6571, 0.939], ["O", 0.4441, 0.301, 0.6911], ["O", 0.7871, 0.6404, 0.6426], ["O", 0.5206, 0.0267, 0.9563], ["Ge", 0.4932, 0.2736, 0.8728]]}, "structure_after_r2scan": {"lattice_angstrom": [[9.567, 5.524, 0.0], [-9.567, 5.524, 0.0], [0.0, 0.0, 46.359]], "sites_fractional": [["Ga", 0.001, 0.499, 0.6051], ["Ga", 0.166, 0.8364, 0.6056], ["Ga", 0.993, 0.993, 0.6041], ["Ga", 0.1658, 0.3319, 0.6053], ["Ga", 0.3337, 0.6702, 0.6047], ["Ga", 0.3305, 0.1652, 0.6041], ["Ga", 0.4974, 0.5004, 0.6036], ["Ga", 0.6643, 0.8346, 0.6049], ["Ga", 0.5002, 0.0043, 0.6047], ["Ga", 0.6661, 0.3296, 0.6065], ["Ga", 0.8284, 0.6638, 0.6044], ["Ga", 0.8321, 0.1634, 0.6057], ["N", 0.1653, 0.6695, 0.5915], ["N", 0.3313, 0.0014, 0.5907], ["N", 0.1625, 0.1644, 0.5918], ["N", 0.3313, 0.4989, 0.5912], ["N", 0.4975, 0.8364, 0.5911], ["N", 0.4999, 0.3324, 0.5921], ["N", 0.6619, 0.6665, 0.5909], ["N", 0.8305, 0.9987, 0.5902], ["N", 0.6697, 0.17, 0.591], ["N", 0.8318, 0.4963, 0.5922], ["N", 0.9963, 0.8281, 0.591], ["N", 0.0001, 0.3302, 0.5917], ["Ga", 0.1664, 0.6675, 0.5495], ["Ga", 0.333, 0.9997, 0.549], ["Ga", 0.1657, 0.1665, 0.5493], ["Ga", 0.3329, 0.5, 0.5491], ["Ga", 0.4998, 0.834, 0.5493], ["Ga", 0.5007, 0.333, 0.5494], ["Ga", 0.6662, 0.6674, 0.549], ["Ga", 0.8327, 0.0001, 0.5489], ["Ga", 0.6676, 0.1676, 0.5493], ["Ga", 0.8332, 0.4991, 0.5497], ["Ga", 0.9998, 0.8325, 0.5492], ["Ga", 0.9997, 0.3323, 0.5495], ["N", 0.0, 0.5, 0.5354], ["N", 0.1667, 0.8333, 0.5354], ["N", 0.0, 0.0, 0.5354], ["N", 0.1667, 0.3333, 0.5354], ["N", 0.3333, 0.6667, 0.5354], ["N", 0.3333, 0.1667, 0.5354], ["N", 0.5, 0.5, 0.5354], ["N", 0.6667, 0.8333, 0.5354], ["N", 0.5, 0.0, 0.5354], ["N", 0.6667, 0.3333, 0.5354], ["N", 0.8333, 0.6667, 0.5354], ["N", 0.8333, 0.1667, 0.5354], ["Ga", 0.0, 0.5, 0.4932], ["Ga", 0.1667, 0.8333, 0.4932], ["Ga", 0.0, 0.0, 0.4932], ["Ga", 0.1667, 0.3333, 0.4932], ["Ga", 0.3333, 0.6667, 0.4932], ["Ga", 0.3333, 0.1667, 0.4932], ["Ga", 0.5, 0.5, 0.4932], ["Ga", 0.6667, 0.8333, 0.4932], ["Ga", 0.5, 0.0, 0.4932], ["Ga", 0.6667, 0.3333, 0.4932], ["Ga", 0.8333, 0.6667, 0.4932], ["Ga", 0.8333, 0.1667, 0.4932], ["N", 0.1667, 0.6667, 0.4794], ["N", 0.3333, 1.0, 0.4794], ["N", 0.1667, 0.1667, 0.4794], ["N", 0.3333, 0.5, 0.4794], ["N", 0.5, 0.8333, 0.4794], ["N", 0.5, 0.3333, 0.4794], ["N", 0.6667, 0.6667, 0.4794], ["N", 0.8333, 1.0, 0.4794], ["N", 0.6667, 0.1667, 0.4794], ["N", 0.8333, 0.5, 0.4794], ["N", 0.0, 0.8333, 0.4794], ["N", 1.0, 0.3333, 0.4794], ["Ga", 0.1667, 0.6667, 0.4372], ["Ga", 0.3333, 1.0, 0.4372], ["Ga", 0.1667, 0.1667, 0.4372], ["Ga", 0.3333, 0.5, 0.4372], ["Ga", 0.5, 0.8333, 0.4372], ["Ga", 0.5, 0.3333, 0.4372], ["Ga", 0.6667, 0.6667, 0.4372], ["Ga", 0.8333, 1.0, 0.4372], ["Ga", 0.6667, 0.1667, 0.4372], ["Ga", 0.8333, 0.5, 0.4372], ["Ga", 0.0, 0.8333, 0.4372], ["Ga", 1.0, 0.3333, 0.4372], ["N", 0.0, 0.5, 0.4234], ["N", 0.1667, 0.8333, 0.4234], ["N", 0.0, 0.0, 0.4234], ["N", 0.1667, 0.3333, 0.4234], ["N", 0.3333, 0.6667, 0.4234], ["N", 0.3333, 0.1667, 0.4234], ["N", 0.5, 0.5, 0.4234], ["N", 0.6667, 0.8333, 0.4234], ["N", 0.5, 0.0, 0.4234], ["N", 0.6667, 0.3333, 0.4234], ["N", 0.8333, 0.6667, 0.4234], ["N", 0.8333, 0.1667, 0.4234], ["Ga", 0.0, 0.5, 0.3811], ["Ga", 0.1667, 0.8333, 0.3811], ["Ga", 0.0, 0.0, 0.3811], ["Ga", 0.1667, 0.3333, 0.3811], ["Ga", 0.3333, 0.6667, 0.3811], ["Ga", 0.3333, 0.1667, 0.3811], ["Ga", 0.5, 0.5, 0.3811], ["Ga", 0.6667, 0.8333, 0.3811], ["Ga", 0.5, 0.0, 0.3811], ["Ga", 0.6667, 0.3333, 0.3811], ["Ga", 0.8333, 0.6667, 0.3811], ["Ga", 0.8333, 0.1667, 0.3811], ["N", 0.1667, 0.6667, 0.3673], ["N", 0.3333, 1.0, 0.3673], ["N", 0.1667, 0.1667, 0.3673], ["N", 0.3333, 0.5, 0.3673], ["N", 0.5, 0.8333, 0.3673], ["N", 0.5, 0.3333, 0.3673], ["N", 0.6667, 0.6667, 0.3673], ["N", 0.8333, 1.0, 0.3673], ["N", 0.6667, 0.1667, 0.3673], ["N", 0.8333, 0.5, 0.3673], ["N", 0.0, 0.8333, 0.3673], ["N", 1.0, 0.3333, 0.3673], ["H", 0.3333, 1.0, 0.3453], ["H", 0.1667, 0.1667, 0.3453], ["H", 0.3333, 0.5, 0.3453], ["H", 0.5, 0.8333, 0.3453], ["H", 0.6667, 0.6667, 0.3453], ["H", 0.6667, 0.1667, 0.3453], ["H", 0.8333, 0.5, 0.3453], ["H", 0.0, 0.8333, 0.3453], ["H", 1.0, 0.3333, 0.3453], ["Ga", 0.0035, 0.5033, 0.9988], ["Ga", 0.1679, 0.8336, 0.0002], ["Ga", 0.9994, 0.9982, 0.0008], ["Ga", 0.1682, 0.3355, 0.0012], ["Ga", 0.3348, 0.6676, 0.0014], ["Ga", 0.3365, 0.1703, 0.0016], ["Ga", 0.502, 0.5038, 0.9995], ["Ga", 0.6689, 0.8303, 0.9996], ["Ga", 0.5061, 0.0034, 0.0002], ["Ga", 0.6671, 0.3331, 0.0004], ["Ga", 0.8333, 0.6643, 0.0004], ["Ga", 0.8352, 0.1637, 0.0001], ["N", 0.1693, 0.669, 0.0142], ["N", 0.3383, 0.0024, 0.0137], ["N", 0.1684, 0.1669, 0.0141], ["N", 0.3361, 0.5023, 0.0143], ["N", 0.5044, 0.8371, 0.0136], ["N", 0.502, 0.3372, 0.0138], ["N", 0.6681, 0.6667, 0.0145], ["N", 0.8336, 0.9963, 0.0144], ["N", 0.6691, 0.1684, 0.0138], ["N", 0.8347, 0.4968, 0.0137], ["N", 0.001, 0.8307, 0.014], ["N", 0.9992, 0.3343, 0.0133], ["Ga", 0.1667, 0.6669, 0.056], ["Ga", 0.3341, 1.0, 0.0559], ["Ga", 0.1667, 0.1666, 0.0561], ["Ga", 0.3342, 0.5004, 0.0561], ["Ga", 0.5012, 0.8343, 0.0559], ["Ga", 0.5006, 0.3346, 0.056], ["Ga", 0.6669, 0.6669, 0.056], ["Ga", 0.833, 0.999, 0.0561], ["Ga", 0.6671, 0.167, 0.056], ["Ga", 0.8339, 0.4995, 0.0557], ["Ga", 0.9999, 0.8326, 0.0559], ["Ga", 0.9994, 0.3338, 0.0556], ["N", 0.0, 0.5, 0.0698], ["N", 0.1667, 0.8333, 0.0698], ["N", 0.0, 0.0, 0.0698], ["N", 0.1667, 0.3333, 0.0698], ["N", 0.3333, 0.6667, 0.0698], ["N", 0.3333, 0.1667, 0.0698], ["N", 0.5, 0.5, 0.0698], ["N", 0.6667, 0.8333, 0.0698], ["N", 0.5, 0.0, 0.0698], ["N", 0.6667, 0.3333, 0.0698], ["N", 0.8333, 0.6667, 0.0698], ["N", 0.8333, 0.1667, 0.0698], ["Ga", 0.0, 0.5, 0.112], ["Ga", 0.1667, 0.8333, 0.112], ["Ga", 0.0, 0.0, 0.112], ["Ga", 0.1667, 0.3333, 0.112], ["Ga", 0.3333, 0.6667, 0.112], ["Ga", 0.3333, 0.1667, 0.112], ["Ga", 0.5, 0.5, 0.112], ["Ga", 0.6667, 0.8333, 0.112], ["Ga", 0.5, 0.0, 0.112], ["Ga", 0.6667, 0.3333, 0.112], ["Ga", 0.8333, 0.6667, 0.112], ["Ga", 0.8333, 0.1667, 0.112], ["N", 0.1667, 0.6667, 0.1259], ["N", 0.3333, 1.0, 0.1259], ["N", 0.1667, 0.1667, 0.1259], ["N", 0.3333, 0.5, 0.1259], ["N", 0.5, 0.8333, 0.1259], ["N", 0.5, 0.3333, 0.1259], ["N", 0.6667, 0.6667, 0.1259], ["N", 0.8333, 1.0, 0.1259], ["N", 0.6667, 0.1667, 0.1259], ["N", 0.8333, 0.5, 0.1259], ["N", 0.0, 0.8333, 0.1259], ["N", 1.0, 0.3333, 0.1259], ["Ga", 0.1667, 0.6667, 0.1681], ["Ga", 0.3333, 1.0, 0.1681], ["Ga", 0.1667, 0.1667, 0.1681], ["Ga", 0.3333, 0.5, 0.1681], ["Ga", 0.5, 0.8333, 0.1681], ["Ga", 0.5, 0.3333, 0.1681], ["Ga", 0.6667, 0.6667, 0.1681], ["Ga", 0.8333, 1.0, 0.1681], ["Ga", 0.6667, 0.1667, 0.1681], ["Ga", 0.8333, 0.5, 0.1681], ["Ga", 0.0, 0.8333, 0.1681], ["Ga", 1.0, 0.3333, 0.1681], ["N", 0.0, 0.5, 0.1819], ["N", 0.1667, 0.8333, 0.1819], ["N", 0.0, 0.0, 0.1819], ["N", 0.1667, 0.3333, 0.1819], ["N", 0.3333, 0.6667, 0.1819], ["N", 0.3333, 0.1667, 0.1819], ["N", 0.5, 0.5, 0.1819], ["N", 0.6667, 0.8333, 0.1819], ["N", 0.5, 0.0, 0.1819], ["N", 0.6667, 0.3333, 0.1819], ["N", 0.8333, 0.6667, 0.1819], ["N", 0.8333, 0.1667, 0.1819], ["Ga", 0.0, 0.5, 0.2241], ["Ga", 0.1667, 0.8333, 0.2241], ["Ga", 0.0, 0.0, 0.2241], ["Ga", 0.1667, 0.3333, 0.2241], ["Ga", 0.3333, 0.6667, 0.2241], ["Ga", 0.3333, 0.1667, 0.2241], ["Ga", 0.5, 0.5, 0.2241], ["Ga", 0.6667, 0.8333, 0.2241], ["Ga", 0.5, 0.0, 0.2241], ["Ga", 0.6667, 0.3333, 0.2241], ["Ga", 0.8333, 0.6667, 0.2241], ["Ga", 0.8333, 0.1667, 0.2241], ["N", 0.1667, 0.6667, 0.2379], ["N", 0.3333, 1.0, 0.2379], ["N", 0.1667, 0.1667, 0.2379], ["N", 0.3333, 0.5, 0.2379], ["N", 0.5, 0.8333, 0.2379], ["N", 0.5, 0.3333, 0.2379], ["N", 0.6667, 0.6667, 0.2379], ["N", 0.8333, 1.0, 0.2379], ["N", 0.6667, 0.1667, 0.2379], ["N", 0.8333, 0.5, 0.2379], ["N", 0.0, 0.8333, 0.2379], ["N", 1.0, 0.3333, 0.2379], ["H", 0.3333, 1.0, 0.2599], ["H", 0.1667, 0.1667, 0.2599], ["H", 0.3333, 0.5, 0.2599], ["H", 0.5, 0.8333, 0.2599], ["H", 0.6667, 0.6667, 0.2599], ["H", 0.6667, 0.1667, 0.2599], ["H", 0.8333, 0.5, 0.2599], ["H", 0.0, 0.8333, 0.2599], ["H", 1.0, 0.3333, 0.2599], ["O", 0.3309, 0.1026, 0.8659], ["O", 0.7486, 0.8798, 0.894], ["O", 0.9209, 0.8489, 0.7458], ["O", 0.1694, 0.8711, 0.6445], ["Hf", 0.1763, 0.152, 0.8732], ["O", 0.0544, 0.4071, 0.9131], ["Hf", 0.8218, 0.6486, 0.7247], ["Ge", 0.954, 0.919, 0.6771], ["O", 0.8532, 0.5543, 0.8105], ["O", 0.4963, 0.808, 0.919], ["O", 0.6253, 0.6202, 0.9118], ["O", 0.3251, 0.6558, 0.6438], ["O", 0.5397, 0.2895, 0.9111], ["O", 0.3424, 0.7594, 0.7753], ["Hf", 0.7324, 0.8402, 0.7611], ["O", 0.1682, 0.3347, 0.9629], ["Ge", 0.2452, 0.0113, 0.6676], ["Hf", 0.9756, 0.5492, 0.7726], ["O", 0.1999, 0.3598, 0.6473], ["O", 0.6253, 0.0114, 0.6875], ["O", 0.8064, 0.626, 0.9624], ["O", 0.3731, 0.0271, 0.6909], ["O", 0.1354, 0.5174, 0.754], ["Ge", 0.6705, 0.7088, 0.8781], ["Hf", 0.1638, 0.0157, 0.9393], ["O", 0.8759, 0.3259, 0.7659], ["O", 0.0402, 0.5529, 0.9609], ["Hf", 0.3277, 0.8198, 0.9338], ["Ge", 0.2837, 0.5806, 0.7781], ["O", 0.6755, 0.9905, 0.8463], ["O", 0.6638, 0.1974, 0.7195], ["O", 0.6667, 0.2797, 0.8046], ["O", 0.3044, 0.1743, 0.6451], ["Hf", 0.4658, 0.4331, 0.7276], ["O", 0.6578, 0.522, 0.6979], ["O", 0.8549, 0.5104, 0.9129], ["Hf", 0.0549, 0.0921, 0.8125], ["O", 0.7745, 0.118, 0.9018], ["O", 0.1658, 0.5496, 0.695], ["Ge", 0.4987, 0.9018, 0.787], ["Hf", 0.2037, 0.8829, 0.8726], ["O", 0.647, 0.807, 0.9593], ["O", 0.3839, 0.8839, 0.8699], ["O", 0.1262, 0.0336, 0.6886], ["O", 0.1953, 0.8647, 0.9606], ["O", 0.3582, 0.5371, 0.7446], ["O", 0.8132, 0.0637, 0.7453], ["O", 0.8055, 0.1151, 0.9626], ["Ge", 0.0701, 0.5404, 0.8415], ["O", 0.2152, 0.1007, 0.7912], ["O", 0.9636, 0.0876, 0.8573], ["O", 0.8993, 0.401, 0.8488], ["O", 0.6577, 0.3442, 0.6492], ["Hf", 0.3425, 0.4767, 0.8464], ["O", 0.0764, 0.7028, 0.8493], ["Ge", 0.0171, 0.538, 0.9239], ["O", 0.3506, 0.5199, 0.8043], ["Hf", 0.6888, 0.9833, 0.9345], ["Hf", 0.9389, 0.7655, 0.8258], ["O", 0.0984, 0.9501, 0.8423], ["O", 0.4906, 0.4709, 0.6455], ["O", 0.0197, 0.483, 0.6439], ["Hf", 0.6632, 0.2702, 0.7624], ["O", 0.0104, 0.9884, 0.9619], ["O", 0.9135, 0.757, 0.6899], ["O", 0.1651, 0.2161, 0.913], ["Ge", 0.7515, 0.3979, 0.8325], ["O", 0.3312, 0.4401, 0.6962], ["O", 0.5621, 0.0416, 0.761], ["O", 0.1914, 0.2619, 0.8367], ["O", 0.8926, 0.8921, 0.8018], ["O", 0.1993, 0.5218, 0.8584], ["O", 0.4847, 0.2792, 0.7548], ["O", 0.8053, 0.716, 0.8576], ["O", 0.0504, 0.2924, 0.7219], ["O", 0.1563, 0.7087, 0.909], ["O", 0.6424, 0.8373, 0.6437], ["O", 0.7805, 0.4779, 0.7509], ["Ge", 0.5268, 0.0081, 0.8501], ["O", 0.8148, 0.1467, 0.6451], ["Ge", 0.6484, 0.023, 0.7268], ["O", 0.3804, 0.3427, 0.8728], ["O", 0.6211, 0.8502, 0.793], ["Ge", 0.4886, 0.1632, 0.9405], ["Ge", 0.08, 0.8503, 0.7552], ["O", 0.5203, 0.645, 0.8578], ["Ge", 0.3387, 0.3356, 0.6663], ["O", 0.2707, 0.2742, 0.7395], ["Ge", 0.7402, 0.9873, 0.6633], ["Ge", 0.2961, 0.1555, 0.7582], ["Ge", 0.8023, 0.0352, 0.8729], ["Ge", 0.1775, 0.5192, 0.6587], ["O", 0.8361, 0.9659, 0.6914], ["O", 0.3574, 0.0111, 0.9187], ["O", 0.5948, 0.18, 0.8619], ["Hf", 0.6914, 0.4995, 0.9338], ["O", 0.1072, 0.5456, 0.8044], ["O", 0.0237, 0.6853, 0.7375], ["O", 0.6528, 0.6383, 0.7462], ["O", 0.0258, 0.2018, 0.7838], ["O", 0.5104, 0.5192, 0.9596], ["O", 0.9442, 0.9603, 0.6416], ["O", 0.3552, 0.6865, 0.9618], ["Ge", 0.9551, 0.2315, 0.7537], ["Ge", 0.1866, 0.3779, 0.9275], ["O", 0.3464, 0.1644, 0.9603], ["O", 0.0572, 0.7673, 0.7885], ["Ge", 0.6563, 0.4981, 0.6604], ["O", 0.2379, 0.9867, 0.7432], ["O", 0.5075, 0.064, 0.6412], ["Hf", 0.5603, 0.1599, 0.6775], ["O", 0.6317, 0.4197, 0.8538], ["O", 0.6326, 0.3143, 0.96], ["O", 0.3435, 0.5255, 0.9168], ["O", 0.4557, 0.9766, 0.8152], ["O", 0.5973, 0.8473, 0.7337], ["Ge", 0.2022, 0.461, 0.7216], ["O", 0.1055, 0.957, 0.8989], ["Ge", 0.4884, 0.6504, 0.9391], ["O", 0.4445, 0.2984, 0.6908], ["O", 0.7853, 0.6367, 0.6426], ["O", 0.5205, 0.0204, 0.9567], ["Ge", 0.4968, 0.2665, 0.8724]]}, "definitions": "The barrier for holes is the channel's valence edge less the insulator's, and that for electrons is the insulator's conduction edge less the channel's. By our own rule, the glass's valence edge passes over one filled level for every 20 anions, which in oxides usually puts it 0.2 to 0.7 eV under the highest, and with nitrogen can put it further. Its conduction edge passes over up to as many empty levels that are spread over fewer than ten atoms.", "run_times": ["r²SCAN and HSE06 on the channel's crystal (4 atoms): 11 s on 16 vCPUs (Intel Xeon).", "melt, quench and vibrations of the glass with PET-MAD, 6 runs (105 atoms): 1,406 to 3,034 s each on 4 vCPUs (AMD EPYC).", "r²SCAN relaxation of the glass in the DFT code, 6 runs (105 atoms): 197 to 761 s each on 16 vCPUs (Intel Xeon).", "levels of the glass in the DFT code, once with HSE06 and twice with dielectric-dependent PBE0, 6 runs (105 atoms): 681 to 1,047 s each on 16 vCPUs (Intel Xeon).", "melt and quench of the insulator on the channel with PET-MAD, 10 runs (291 atoms): 1,148 to 2,631 s each on 16 vCPUs (AMD EPYC).", "r²SCAN relaxation of the stack in the DFT code, 10 runs (381 atoms): 416 to 1,495 s each on 16 vCPUs (Intel Xeon)."]}